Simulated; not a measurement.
{"formula": "Cs3Fe2F9", "space_group": "P6_3/mmc", "property": "electric field gradients and quadrupole couplings", "method": {"name": "r²SCAN+U (U = 2.5 eV on Fe)", "program": "dft", "known_error": "In our tests on 74 crystals, none a known magnet or with a U, 83 quadrupole couplings lay typically 10% from the measured ones, but small ones can be far off, and in four salts with nearly degenerate d orbitals Fe's Mössbauer splittings were mostly 1.6 to 3 times too large."}, "notes": ["The gradients are for atoms at rest. Vzz is the tensor's principal value of largest size. A coupling is the size of eQVzz/h, for the isotope's tabulated quadrupole moment Q (Stone, IAEA, INDC(NDS)-0833, 2021). A site's number counts its element's sites in the structure's order.", "The gradients are those of the magnetic state, whose order, uneven filling of the orbitals or slight distortion can give a site a gradient or an asymmetry that the structure's symmetry forbids. Where it makes a site's atoms differ, the largest is given. An NQR line leaves out the hyperfine field of that order, which would split it.", "The remaining notes are on the crystal's structure and ground state.", "The crystal's relaxation began in space group P-62c with 28 atoms in the primitive cell, and ended within 0.03 Å of the higher symmetry of space group P6_3/mmc.", "In our tests on five chlorides and bromides, the gap in r²SCAN with a U was up to 1.5 eV too narrow. We have tested no fluoride, whose gap may be several eV too narrow.", "r²SCAN+U can choose the wrong magnetic order, or give one to a crystal that really has none."], "caution": "The crystal's structure or ground state is in some doubt; see the notes after the results.", "values": {"sites": {"Cs1": {"Vzz_1e21_V_per_m2": -3.06, "asymmetry": 0.0, "Vzz_axis": "along c", "isotope": "133Cs", "quadrupole_coupling_size_MHz": 0.254, "highest_NQR_line_MHz": 0.054}, "Cs2": {"Vzz_1e21_V_per_m2": 2.95, "asymmetry": 0.0, "Vzz_axis": "along c", "isotope": "133Cs", "quadrupole_coupling_size_MHz": 0.244, "highest_NQR_line_MHz": 0.052}, "Fe": {"Vzz_1e21_V_per_m2": 2.31, "asymmetry": 0.0}, "F1": {"Vzz_1e21_V_per_m2": -6.06, "asymmetry": 0.19}, "F2": {"Vzz_1e21_V_per_m2": 6.76, "asymmetry": 0.19}}}, "structure": {"cell": {"a": 6.34, "c": 14.755}, "sites": [["Cs", "2c", "1/3", "2/3", 0.25], ["Cs", "4f", "1/3", "2/3", 0.5687], ["Fe", "4e", 0, 0, 0.1513], ["F", "6h", 0.867, 0.734, 0.25], ["F", "12k", 0.151, 0.302, 0.093]], "relaxed_in": "r²SCAN+U (U = 2.5 eV on Fe)", "starting_structure": "a calculated one from the Materials Project"}, "ground_state": {"method": "r²SCAN+U", "program": "dft", "energy_above_hull_meV_per_atom": 0, "magnetic_order": "antiferromagnetic", "kind_of_order_is_decided_in_this_method": false}, "notes_on_the_results": {"notes": ["The remaining notes are on the crystal's structure and ground state.", "The magnetic order is undecided, since the lowest states are too close to rank with confidence."]}, "run_times": {"this_property": ["r²SCAN+U single point with electric field gradients (28 atoms, 108 k-points, spin-polarised): 42 s on 16 vCPUs (AMD EPYC)."]}}